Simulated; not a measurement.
{"formula": "Sc2Co3Si", "space_group": "P6_3/mmc", "property": "magnetic ordering temperature, exchange couplings and magnons", "method": {"name": "r²SCAN linear response, with a classical Monte Carlo", "program": "The DFT code and UppASD 6.0.2"}, "notes": ["The spins are turned slightly, with all the electrons free to relax, and the energy is mapped on E = −Σ J e·e over pairs of unit vectors, so a positive J favours parallel spins.", "The model leaves out anisotropy, which can hold a collinear order against a small gain.", "The Curie–Weiss temperature is much rougher than an ordering temperature, and can have the wrong sign where couplings compete.", "A coupling's neighbours are the number of such pairs that an atom of its first site has, on average.", "The remaining notes are on the crystal's structure and ground state.", "r²SCAN puts the magnetic metals Cr, Fe and Co too low in energy beside many of their compounds, so one that has been made can seem unstable, most of all where that element is among its competing phases.", "r²SCAN can give a metal moments that are too large, or that the real one lacks, and can choose the wrong order."], "caution": "Some of these results are doubtful; see the notes after them.", "values": {"neel_temperature_K": null, "mean_field_temperature_K": null, "curie_weiss_temperature_K": 1100, "model_keeps_the_order": false, "magnon_bandwidth_meV": null, "mean_spins_with_what_they_induce_μB": {"Co": 1.02}, "chief_couplings": [{"pair": "Co–Co", "distance_Å": 2.38, "neighbours": 2, "spins": "parallel", "J_meV": 92.6}, {"pair": "Co–Co", "distance_Å": 2.53, "neighbours": 2, "spins": "parallel", "J_meV": 44.4}, {"pair": "Co–Co", "distance_Å": 4.25, "neighbours": 4, "spins": "parallel", "J_meV": -1.8}, {"pair": "Co–Co", "distance_Å": 4.91, "neighbours": 2, "spins": "parallel", "J_meV": 2.0}, {"pair": "Co–Co", "distance_Å": 4.91, "neighbours": 4, "spins": "parallel", "J_meV": -1.6}, {"pair": "Co–Co", "distance_Å": 4.93, "neighbours": 2, "spins": "opposed", "J_meV": 4.8}, {"pair": "Co–Co", "distance_Å": 5.44, "neighbours": 8, "spins": "opposed", "J_meV": 1.0}]}, "structure": {"cell": {"a": 4.911, "c": 7.949}, "sites": [["Sc", "4f", "1/3", "2/3", 0.0668], ["Co", "6h", 0.8282, 0.6564, 0.25], ["Si", "2a", 0, 0, 0]], "relaxed_in": "r²SCAN", "starting_structure": "a calculated one from the Materials Project"}, "ground_state": {"method": "r²SCAN", "program": "dft", "energy_above_hull_meV_per_atom": 15, "magnetic_order": "antiferromagnetic"}, "notes_on_the_results": {"notes": ["With all its spins parallel, the crystal lies 6.2 meV per spin above this order in r²SCAN, which is far more than in the model. So its spins don't follow the model, and none of these values can be relied on.", "In this calculation it is a metal. The moment on Sc (0.19 μB) counts as induced, and not as a spin. Induced moments are by Hirshfeld's partitioning.", "All of one atom's couplings add up to: Co +268 meV. In such a sum each counts as positive where it favours this order. The model fades them out between 12 and 24 Å, and each sum is of the faded ones, though the chief couplings are given whole. In the model, parallel spins lie 7.9 meV per spin below this order, with the structure held.", "Cooled in UppASD, the model ends in another collinear order, 7.9 meV per spin below this order. That gain is 5.6% of the cooled state's energy. In that state the Co–Co pairs at 4.93 Å that are opposed in this order have a mean cosine of +1.00, and the Co–Co pairs at 5.44 Å that are opposed in this order have a mean cosine of +1.00.", "In a classical Monte Carlo (UppASD) the cooled state orders at 605 K, against 1100 K in mean field. Since that state isn't the collinear order that was calculated, neither of its temperatures is given as a value. Couplings from small turns may not hold so far from the calculated order, so they suggest only that turning some spins would lower it. Moments this small change their size as they turn, which the model leaves out, so the temperatures may be wrong by a factor of two or more.", "The response is on a k-mesh of 700 points, with a smearing of 0.1 eV.", "A metal's distant couplings converge slowly. In our test on 142 metals of up to 16 atoms, by the force theorem, a k-mesh 1.5 times as fine, with the couplings faded out by 36 Å, changed the mean-field temperature by a median 1%. It changed those stiffnesses and magnon speeds that we would give as values by a median 3%, and one in ten by over 14%, and it reversed the order's stability against small turns in 9 of the metals."]}, "run_times": {"this_property": ["r²SCAN single point (12 atoms, 144 k-points, spin-polarised, light settings): 78 s on 4 vCPUs (Intel Xeon).", "r²SCAN single point with exchange couplings (12 atoms, 700 k-points, spin-polarised): 16 min on 8 vCPUs (Intel Xeon).", "UppASD, classical Heisenberg Monte Carlo temperature scan with the model's ground state (6 spins and 6,294 couplings per cell, supercells of some thousands of spins): 14 min on 4 vCPUs (AMD EPYC).", "Together these used 3.1 vCPU-hours."]}}